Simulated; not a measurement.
{"material": "GaGeTe on ZrNCl", "family": "stacked monolayers of unlike semiconductors", "design": {"first": "ZrNCl", "second": "GaGeTe"}, "what": "The band offsets of one monolayer on another. The barrier for an electron is the second sheet's conduction edge less the first's, and for a hole the first's valence edge less the second's. Where a sheet's two faces are of different elements, the one named last faces the other sheet. A polar sheet's free structure may be given either way up. No sheet's stability was tested. Structures are Cartesian, in Å.", "method": "Each free sheet is relaxed in r²SCAN+rVV10 within its structure type, after a rough relaxation in PBEsol. Its band edges against the vacuum are HSE06's, with r²SCAN's shift by spin–orbit coupling. A slightly strained common cell, relaxed in r²SCAN+rVV10, adds the dipole that joining makes. It stands for a twisted or incommensurate stack, on which the spacing and binding depend. The sheets' mixing of states and screening of each other are left out, as are excitons, and an alloy is one ordered cell. All is in VASP, without spin polarisation.", "check_against_measurements": {"summary": "No barrier for electrons was scored against a measurement in this family. Five between dichalcogenides of Mo, W or Pt were missed by 0.07 eV on average (Baranowski 2017, Li 2021, Catanzaro 2023, Zhao 2024, Zhang 2025). The one that was found for another sheet, from MoS₂ into BN, is converted from two measurements for holes that disagree (Xing 2020, Huberich 2026), and the calculation is 1.3 eV under their mean. The barrier for holes failed its check, mostly through doubtful measurements that it missed by up to 2.8 eV, as from WSe₂ into SnS₂ (Zribi 2019). It was 0.4 to 0.5 eV too small into BN from three dichalcogenides (Ulstrup 2019, Sushko 2020, Magorrian 2022), and 0.4 too large from MoSe₂ into PbI₂ (Xiao 2020). From WS₂ into GaS it is 0.97 eV, against 0.58 for stoichiometric GaS and 0.92 for a sulphur-poor film (Lu 2021). The least change below is a guess from those misses. No binding energy was checked.", "properties": {"barrier for electrons": {"bar": "unchecked", "least_change_taken_as_resolved": "0.6 eV"}}, "failed": {"barrier for holes": "an error in a change of 1.12 eV, against a bar of 0.35 and 1.07 for predicting no change, mostly through three doubtful measurements among nine"}}, "first": {"name": "ZrNCl", "formula": "ZrNCl", "structure_type": "like β-ZrNCl", "edges_against_the_facing_vacuum_eV": {"r2SCAN": {"valence": -6.923, "conduction": -4.716}, "HSE06": {"valence": -7.365, "conduction": -4.481}, "HSE06_with_spin_orbit_shift": {"valence": -7.365, "conduction": -4.483}}, "edges_in_this_cell's_zone": ["Γ", "K"], "gap_eV": 2.881, "least_direct_gap_eV": 3.187, "vacuum_rise_from_far_to_facing_side_eV": -0.0, "before_relaxing": {"symbols": ["Cl", "Zr", "N", "N", "Zr", "Cl"], "cell": [[3.62, 0.0, 0.0], [-1.81, 3.135012, 0.0], [0.0, 0.0, 20.143708]], "positions": [[1.81, 1.045004, 7.0], [0.0, 0.0, 8.771854], [-0.0, 2.090008, 9.221854], [0.0, 0.0, 10.921854], [-0.0, 2.090008, 11.371854], [1.81, 1.045004, 13.143708]]}, "relaxed": {"symbols": ["Cl", "Zr", "N", "N", "Zr", "Cl"], "cell": [[3.605669, 0.0, 0.0], [-1.802835, 3.122601, 0.0], [0.0, 0.0, 20.232315]], "positions": [[1.802835, 1.040867, 7.0], [0.0, -0.0, 8.803427], [0.0, 2.081734, 9.259078], [0.0, -0.0, 10.973237], [0.0, 2.081734, 11.428889], [1.802835, 1.040867, 13.232315]]}}, "second": {"name": "GaGeTe", "formula": "GaGeTe", "structure_type": "a honeycomb of Ge between two of GaTe", "edges_against_the_facing_vacuum_eV": {"r2SCAN": {"valence": -5.167, "conduction": -3.912}, "HSE06": {"valence": -5.391, "conduction": -3.722}, "HSE06_with_spin_orbit_shift": {"valence": -5.299, "conduction": -3.714}}, "edges_in_this_cell's_zone": ["0.07 Å⁻¹ from Γ", "Γ"], "gap_eV": 1.585, "least_direct_gap_eV": 1.588, "vacuum_rise_from_far_to_facing_side_eV": 0.0, "before_relaxing": {"symbols": ["Ga", "Ge", "Te", "Ge", "Ga", "Te"], "cell": [[4.131088, 0.0, 0.0], [-2.065544, 3.577627, 0.0], [0.0, 0.0, 22.272338]], "positions": [[0.0, 0.0, 14.005395], [0.0, 0.0, 11.530852], [0.0, 2.385085, 15.272338], [2.065544, 1.192542, 10.741486], [2.065544, 1.192542, 8.266943], [0.0, 2.385085, 7.0]]}, "relaxed": {"symbols": ["Ga", "Ge", "Te", "Ge", "Ga", "Te"], "cell": [[4.049257, 0.0, 0.0], [-2.024629, 3.50676, 0.0], [0.0, 0.0, 22.171237]], "positions": [[0.0, 0.0, 13.910005], [0.0, 0.0, 11.484491], [0.0, 2.33784, 15.171237], [2.024629, 1.16892, 10.686745], [2.024629, 1.16892, 8.261232], [0.0, 2.33784, 7.0]]}}, "alignment": "type II, with electrons in ZrNCl and holes in GaGeTe, 0.76 eV apart", "barriers_from_first_into_second_eV": {"electron": 0.829, "hole": -2.126}, "stack": {"principal_strains": [[-0.0136, -0.0136], [0.0142, 0.0142]], "spacing_A": 3.628, "rigid_binding_meV_per_A2": 12.12, "rise_of_second_sheet_by_the_dipole_eV": 0.06, "before_relaxing": {"symbols": ["Cl", "Zr", "N", "N", "Zr", "Cl", "Cl", "Zr", "N", "N", "Zr", "Cl", "Cl", "Zr", "N", "N", "Zr", "Cl", "Cl", "Zr", "N", "N", "Zr", "Cl", "Ga", "Ge", "Te", "Ge", "Ga", "Te", "Ga", "Ge", "Te", "Ge", "Ga", "Te", "Ga", "Ge", "Te", "Ge", "Ga", "Te"], "cell": [[7.113116, 0.0, 0.0], [-3.556559, 6.16014, 0.0], [0.0, 0.0, 31.832552]], "positions": [[1.77828, 1.02669, 7.0], [0.0, 0.0, 8.803427], [-0.0, 2.05338, 9.259078], [0.0, 0.0, 10.973237], [-0.0, 2.05338, 11.428889], [1.77828, 1.02669, 13.232315], [-0.0, 4.10676, 7.0], [-1.77828, 3.08007, 8.803427], [-1.77828, 5.13345, 9.259078], [-1.77828, 3.08007, 10.973237], [-1.77828, 5.13345, 11.428889], [-0.0, 4.10676, 13.232315], [5.334838, 1.02669, 7.0], [3.556558, 0.0, 8.803427], [3.556558, 2.05338, 9.259078], [3.556558, 0.0, 10.973237], [3.556558, 2.05338, 11.428889], [5.334838, 1.02669, 13.232315], [3.556558, 4.10676, 7.0], [1.778279, 3.08007, 8.803427], [1.778279, 5.13345, 9.259078], [1.778279, 3.08007, 10.973237], [1.778279, 5.13345, 11.428889], [3.556558, 4.10676, 13.232315], [0.309999, 4.27676, 17.922547], [0.309999, 4.27676, 20.348061], [1.495519, 2.22338, 16.661315], [-0.87552, 2.223379, 21.145807], [-0.87552, 2.223379, 23.57132], [1.495519, 2.22338, 24.832552], [3.866558, 2.22338, 17.922547], [3.866558, 2.22338, 20.348061], [5.052077, 0.17, 16.661315], [2.681038, 0.17, 21.145807], [2.681038, 0.17, 23.57132], [5.052077, 0.17, 24.832552], [0.31, 0.17, 17.922547], [0.31, 0.17, 20.348061], [-2.06104, 4.27676, 16.661315], [2.681037, 4.276759, 21.145807], [2.681037, 4.276759, 23.57132], [-2.06104, 4.27676, 24.832552]]}, "relaxed": {"symbols": ["Cl", "Zr", "N", "N", "Zr", "Cl", "Cl", "Zr", "N", "N", "Zr", "Cl", "Cl", "Zr", "N", "N", "Zr", "Cl", "Cl", "Zr", "N", "N", "Zr", "Cl", "Ga", "Ge", "Te", "Ge", "Ga", "Te", "Ga", "Ge", "Te", "Ge", "Ga", "Te", "Ga", "Ge", "Te", "Ge", "Ga", "Te"], "cell": [[7.113116, 0.0, 0.0], [-3.556559, 6.16014, 0.0], [0.0, 0.0, 32.063496]], "positions": [[1.778323, 1.026871, 7.000041], [0.000242, -0.0004, 8.8197], [-0.000392, 2.053236, 9.290879], [0.000142, -0.000667, 11.014879], [-0.001139, 2.053585, 11.487624], [1.780459, 1.016573, 13.304166], [1.4e-05, 4.106691, 7.000112], [5.335024, 3.081011, 8.819859], [-1.778091, 5.134104, 9.290663], [5.334979, 3.082128, 11.014829], [-1.778073, 5.13389, 11.48994], [0.002784, 4.107589, 13.317296], [5.334788, 1.026613, 7.0], [3.556628, -0.000601, 8.81976], [3.556811, 2.053299, 9.291081], [3.55703, -0.000938, 11.014976], [3.557181, 2.053634, 11.486533], [5.338297, 1.036504, 13.29564], [3.556659, 4.106663, 7.00006], [1.778081, 3.080016, 8.819669], [1.77848, 5.132953, 9.290714], [1.777677, 3.079685, 11.014988], [1.77849, 5.132854, 11.488777], [3.54849, 4.106604, 13.309988], [0.308908, 4.273763, 18.17674], [0.309243, 4.276593, 20.609011], [1.493764, 2.229465, 16.933032], [-0.876891, 2.222972, 21.394978], [-0.870953, 2.224919, 23.826264], [1.49658, 2.224013, 25.062782], [3.866696, 2.226828, 18.172094], [3.866357, 2.222512, 20.608147], [5.04872, 0.162937, 16.940803], [2.681936, 0.17043, 21.395869], [2.677341, 0.166152, 23.827667], [5.051337, 0.171048, 25.06185], [0.310951, 0.169314, 18.1708], [0.310674, 0.170097, 20.607779], [-2.055921, 4.277495, 16.929044], [2.681068, 4.275557, 21.394105], [2.680136, 4.280688, 23.82538], [-2.061679, 4.275551, 25.063496]]}}, "run_times": ["r²SCAN+rVV10 relaxation of a free sheet in VASP, on 9×9 k-points (6 atoms): 599 s on 16 vCPUs (AMD EPYC).", "r²SCAN and HSE06 bands of a free sheet in VASP, on 18×18 k-points (6 atoms): 616 s on 16 vCPUs (AMD EPYC).", "r²SCAN bands of a free sheet with spin–orbit coupling in VASP, on 36×36 k-points (6 atoms): 454 s on 16 vCPUs (AMD EPYC).", "r²SCAN+rVV10 relaxation of a free sheet in VASP, on 8×8 k-points (6 atoms): 556 s on 16 vCPUs (AMD EPYC).", "r²SCAN and HSE06 bands of a free sheet in VASP, on 12×12 k-points (6 atoms): 1,013 s on 16 vCPUs (AMD EPYC).", "r²SCAN bands of a free sheet with spin–orbit coupling in VASP, on 24×24 k-points (6 atoms): 362 s on 16 vCPUs (AMD EPYC).", "r²SCAN+rVV10 search for the stack's spacing in VASP, on 3×3 k-points (42 atoms): 2,404 s on 16 vCPUs (AMD EPYC).", "r²SCAN+rVV10 relaxation of the stack in VASP, on 3×3 k-points (42 atoms): 2,138 s on 16 vCPUs (Intel Xeon).", "r²SCAN+rVV10 energy and dipole of the stack in VASP, on 3×3 k-points (42 atoms): 343 s on 16 vCPUs (AMD EPYC).", "r²SCAN+rVV10 energy and dipole of the stack's lower sheet in VASP, on 3×3 k-points (24 atoms): 379 s on 16 vCPUs (Intel Xeon).", "r²SCAN+rVV10 energy and dipole of the stack's upper sheet in VASP, on 3×3 k-points (18 atoms): 536 s on 16 vCPUs (AMD EPYC)."]}